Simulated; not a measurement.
{"formula": "Mn4Pd5Pt", "space_group": "C2/m", "property": "Bader charges", "method": {"name": "r²SCAN, with Bader's analysis of the density", "program": "our DFT code", "known_error": "In our tests on over 100 crystals, our DFT code's and VASP's mean charges of an element differed by 0.01 e in the median, and by about 0.3 e at most, in perchlorates, where our DFT code's match a calculation with all the electrons."}, "notes": ["Sites are numbered by element in the order of the structure's list, and are given only where an element's atoms differ by 0.05 e or more.", "A Bader charge is not an oxidation state: in a salt it's usually smaller, and in an alloy it also counts how the atoms share the space.", "Our own script averages the atoms' charges, and gives any maximum of the density on a bond between two like atoms of a non-metal or metalloid to those atoms.", "Electrons between the atoms, as in an electride, count as an atom's unless the density has a maximum there.", "The values leave out spin–orbit coupling.", "The remaining notes are on the crystal's structure and ground state.", "r²SCAN can give a metal moments that are too large, or that the real one lacks, and can choose the wrong order.", "r²SCAN's large moments on Mn made several metals' volumes over 5% too large in our tests."], "structure": {"cell": {"a": 14.083, "b": 4.007, "c": 5.456, "beta": 105.62}, "sites": [["Mn", "4i", 0.1983, 0, 0.6071], ["Mn", "4i", 0.4056, 0, 0.186], ["Pd", "2a", 0, 0, 0], ["Pd", "4i", 0.2045, 0, 0.1103], ["Pd", "4i", 0.3937, 0, 0.6795], ["Pt", "2c", 0, 0, 0.5]], "relaxed_in": "r²SCAN", "starting_structure": "a calculated one from the Alexandria database"}, "values": {"mean_charges_e": {"Mn": 0.88, "Pd": -0.53, "Pt": -0.89}, "charges_of_unlike_sites_e": {"Mn1": 0.85, "Mn2": 0.92, "Pd1": -0.32, "Pd2": -0.63, "Pd3": -0.53}, "mean_basin_volumes_Å3": {"Mn": 11.0, "Pd": 16.9, "Pt": 19.4}}, "ground_state": {"method": "r²SCAN", "program": "our DFT code", "energy_above_hull_meV_per_atom": 13, "magnetic_order": "antiferromagnetic"}, "run_times": {"this_property": ["Our DFT code, r²SCAN single point with Bader charges (20 atoms, 288 k-points, spin-polarised): 73 s on 16 vCPUs (AMD EPYC)."]}}